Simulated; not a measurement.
{"what": "The least recoil energy that knocks AlCl₂ off a surface, as in sputtering and in the ion step of plasma atomic layer etching", "surface": "bare Al(110), then modified (added Cl: 12 in the cell, or 13.3 per nm²)", "kick": "It's given to the group AlCl₂, led by its Al, along the outward normal. All its atoms get the same velocity, whereas a real collision usually hits one. Of a recoil of the Al alone, only 28% would be the motion of the group as a whole, so its threshold could be quite different.", "series": "Other records change the material, its ending, the modifier, its coverage, the kicked atoms or the angle.", "method": "Born–Oppenheimer molecular dynamics in plane-wave PAW DFT, with r²SCAN in VASP, a cutoff of 400 eV and no dipole correction. It has a shifted 2×2 mesh, Gaussian smearing of 0.2 eV, whose free energy it follows, and the PAW files Al and Cl.", "search": "The kicked atoms are given one common velocity, and the rest start still, at 0 K. Velocity Verlet moves them on VASP's forces, with no thermostat and a time step that keeps each move under about 0.1 Å. As bonds stretch, the electrons are solved again from spin-polarised starts, and a lower state is taken. A trial near the threshold then goes back to about where that state became the lower. The energy that it still gains is added to the outward motion of the kicked atoms and their ligands. A trial ends once the leading atom has turned back, or has come clear, with whatever it carries, by 2.5 Å more than the covalent radii's sum and at least 4 Å, or by 0.8 Å less once it's over the whole slab and pulled by under 0.2 eV/Å. One that does neither in 1.6 ps or 700 steps, or that nears the slab's next image, counts as not leaving. One that is clear counts as leaving if it has energy to spare. That is its kinetic energy along the normal, less the binding that remains and the numerical drift of the total energy, of which a hot molecule, or one with atoms that weren't kicked, is charged only its rise's share. The binding comes from the slab and the fragment calculated apart, each neutral and as it stands. Kicks are tried until one that takes it off and one that doesn't lie within 6%. That assumes that a stronger kick never does less, which can fail where the atom runs into others or can take them with it. Where that seemed likely, a weaker kick was tried too.", "limits": "This is one site and one direction, and counts only the first flight. What leaves is taken to be neutral, and the electrons stay in their lowest state that was found. Their total spin is free to change, which a real flight may be too quick for, and would then cost more. There are no vibrations, which would spread the threshold, and no spin–orbit coupling, which would lower it for a heavy open-shell atom. It isn't the ion energy at which sputtering begins, since an ion passes on only part of its energy, and that has to be turned outwards.", "check_against_measurements": "Three thresholds in r²SCAN were checked against electron-beam damage. A threshold's largest part is the energy to free an atom, which was checked by 24 elements' cohesive energies, without zero-point or spin–orbit terms. In r²SCAN those are a mean of 0.36 eV (6%) off, and the differences between elements 0.51 eV (25%), of which 94% have the right sign. The three thresholds meet the marks that were set beforehand, but those differences miss theirs, of 20%, so a comparison between elemental solids is rough. Al's own cohesive energy is 3.61 eV, 6.5% over the measured one (Kittel, 2005). Its bonds to other elements weren't checked.", "slab": "Al₆₄Cl₁₂, over 90 Å². The slab was cut from the bulk crystal, with 8 atomic layers. The lowest 3 are held at the bulk's places. The modified layer is the lowest, in r²SCAN+rVV10 in our DFT code, of those that learned potentials proposed after 15,625 trial structures. A plasma leaves a layer that is less ordered, and often thicker. Its lattice is r²SCAN+rVV10's, from our DFT code. Its free atoms were relaxed in r²SCAN in VASP, to a largest force of 0.04 eV/Å.", "threshold_in_r²SCAN": {"eV": 2.71, "between_eV": [2.625, 2.769], "found": "where the spare energy vanishes, by interpolation", "the_Al_leaves_just_above_it_as": "AlCl₃"}, "the_kicked_atoms": {"about": "In r²SCAN, before the kick. Bonds are judged by distance, up to 1.25 times the covalent radii's sum, but none is counted between a compound's cations, and only one for an H on a non-metal. Bader's charges scatter by about 0.1 e between like atoms.", "kicked_mass_Da": 97.9, "depth_of_the_Al_under_the_highest_atom_Å": 1.35, "bonds_to_the_rest_Å": {"Al–Cl": [2.22, 2.26]}, "bonds_within_the_group_Å": {"Al–Cl": [2.08, 2.08]}, "Bader_charges_e": {"the_kicked_Al": 2.37, "the_whole_group": 0.8, "mean_of_the_atoms_that_hold_it": {"Cl": -0.84}}}, "frozen_removal_energy": {"about": "The energy to take the kicked atoms far away with every atom frozen, theirs and the slab's, as single points on the r²SCAN structure. The slab and the free atoms are each neutral, and each the lowest that a few starting spins led to. The other methods start from r²SCAN's electronic states, and only rVV10 has long-range dispersion. Nothing relaxes, so it's more than a desorption energy.", "eV": {"r²SCAN": 3.47, "r²SCAN+rVV10": 3.77, "PBEsol": 3.42, "RPBE": 2.67}, "the_methods": "agree that it costs energy", "spread_eV": 1.1, "spread_%_of_r²SCAN's": 31.8, "moments_in_r²SCAN_μB": {"free AlCl₂": 1, "the slab that is left": 0.0}}, "trials_in_r²SCAN": [{"kick_eV": 2.231, "outcome": "AlCl₃ comes clear, but would fall back", "after_fs": 861, "steps_calculated": 223, "highest_rise_of_the_group's_centre_Å": 3.95, "kinetic_energy_along_the_normal_eV": 0.0, "binding_that_remains_eV": 0.16, "spare_eV": -0.13, "drift_of_the_total_energy_%_of_the_kick": -6.7}, {"kick_eV": 2.625, "outcome": "AlCl₃ comes clear, but would fall back", "after_fs": 717, "steps_calculated": 186, "highest_rise_of_the_group's_centre_Å": 3.97, "binding_that_remains_eV": 0.13, "drift_of_the_total_energy_%_of_the_kick": -5.8}, {"kick_eV": 2.769, "outcome": "AlCl₃ leaves", "after_fs": 615, "steps_calculated": 160, "highest_rise_of_the_group's_centre_Å": 3.93, "spare_eV": 0.04, "drift_of_the_total_energy_%_of_the_kick": -3.7}, {"kick_eV": 3.258, "outcome": "the Al turned back", "after_fs": 1048, "steps_calculated": 272, "highest_rise_of_the_group's_centre_Å": 3.79, "drift_of_the_total_energy_%_of_the_kick": -3.4}, {"kick_eV": 3.438, "outcome": "Al₂Cl₆ leaves", "after_fs": 906, "steps_calculated": 236, "highest_rise_of_the_group's_centre_Å": 7.18, "binding_that_remains_eV": -0.01, "spare_eV": 0.38, "drift_of_the_total_energy_%_of_the_kick": -3.4}, {"kick_eV": 4.101, "outcome": "AlCl₃ leaves", "after_fs": 381, "steps_calculated": 103, "highest_rise_of_the_group's_centre_Å": 5.96, "kinetic_energy_along_the_normal_eV": 0.86, "binding_that_remains_eV": 0.07, "spare_eV": 0.81, "drift_of_the_total_energy_%_of_the_kick": -0.8}, {"kick_eV": 5.161, "outcome": "AlCl₃ leaves", "after_fs": 257, "steps_calculated": 77, "highest_rise_of_the_group's_centre_Å": 5.58, "kinetic_energy_along_the_normal_eV": 2.06, "spare_eV": 1.98, "drift_of_the_total_energy_%_of_the_kick": -0.1}], "the_slowest_flight_that_left": {"about": "In r²SCAN, after the kick of 2.769 eV. The rise, the kinetic energy and the pull are along the normal, for the centre of mass of the kicked atoms with any ligands that hung on them, less any that have broken away. Their moment is that within the PAW spheres, which hold only part of it.", "columns": ["fs", "rise_Å", "kinetic_energy_eV", "the_cell's_potential_energy_eV", "pull_back_eV_per_Å", "moment_μB"], "rows": [[23.32, 0.52, 2.25, 0.41, 1.41, 0.0], [50.54, 1.04, 1.45, 0.85, 1.62, 0.0], [85.61, 1.53, 0.61, 1.22, 1.78, 0.0], [151.83, 2.01, 0.22, 0.79, 0.55, 0.0], [241.44, 2.52, 0.34, 1.39, -0.76, 0.0], [295.98, 3.03, 0.34, 1.15, 0.93, 0.0], [358.31, 3.51, 0.18, 1.37, 1.37, 0.0]], "hardest_pull_eV_per_Å": 1.8, "at_a_rise_of_Å": 1.44, "as_AlCl₃_comes_clear": {"angle_from_the_normal_deg": 62, "kinetic_energy_of_its_sideways_motion_eV": 0.29, "kinetic_energy_of_its_rotation_and_vibration_eV": 0.2, "kinetic_energy_of_the_slab_eV": 0.44, "largest_move_of_an_atom_of_the_slab_Å": 1.78}}, "tests_of_the_method": {"The frozen removal energy in r²SCAN on a shifted 3×4 mesh": {"eV": 3.48, "difference_eV": 0.0, "difference_%": 0.1}, "The frozen removal energy in r²SCAN with harder or semicore PAW files at 600 eV": {"eV": 3.47, "difference_eV": 0.0, "difference_%": -0.1}}, "structure": {"about": "In Å, with atoms counted from 0.", "cell": [[11.281, 0.0, 0.0], [0.0, 7.977, 0.0], [0.0, 0.0, 29.3]], "symbols": ["Al", "Al", "Al", "Al", "Al", "Al", "Al", "Al", "Al", "Al", "Al", "Al", "Al", "Al", "Al", "Al", "Al", "Al", "Al", "Al", "Al", "Al", "Al", "Al", "Al", "Al", "Al", "Al", "Al", "Al", "Al", "Al", "Al", "Al", "Al", "Al", "Al", "Al", "Al", "Al", "Al", "Al", "Al", "Al", "Al", "Al", "Al", "Al", "Al", "Al", "Al", "Al", "Al", "Al", "Al", "Al", "Al", "Al", "Cl", "Cl", "Cl", "Cl", "Al", "Al", "Al", "Al", "Al", "Al", "Cl", "Cl", "Cl", "Cl", "Cl", "Cl", "Cl", "Cl"], "positions": [[1.41, 1.994, 2.0], [1.41, 5.983, 2.0], [4.23, 1.994, 2.0], [4.23, 5.983, 2.0], [7.051, 1.994, 2.0], [7.051, 5.983, 2.0], [9.871, 1.994, 2.0], [9.871, 5.983, 2.0], [2.82, 3.988, 3.41], [2.82, 0.0, 3.41], [5.64, 3.988, 3.41], [5.64, 0.0, 3.41], [8.461, 3.988, 3.41], [8.461, 0.0, 3.41], [0.0, 3.988, 3.41], [0.0, 0.0, 3.41], [4.23, 5.983, 4.82], [4.23, 1.994, 4.82], [7.051, 5.983, 4.82], [7.051, 1.994, 4.82], [9.871, 5.983, 4.82], [9.871, 1.994, 4.82], [1.41, 5.983, 4.82], [1.41, 1.994, 4.82], [5.655, 0.001, 6.26], [5.649, 3.99, 6.252], [8.452, -0.001, 6.223], [8.458, 3.985, 6.266], [7.061, 2.006, 7.739], [7.056, 5.97, 7.744], [9.853, 2.013, 7.711], [9.854, 5.946, 7.702], [8.491, 3.988, 9.252], [8.459, -0.017, 9.094], [-0.001, 3.993, 9.267], [-0.026, -0.005, 9.051], [9.889, 1.957, 10.577], [-4.891, -3.92, 16.176], [11.285, 3.981, 6.301], [11.272, 7.974, 6.236], [14.103, 3.988, 6.213], [14.09, 7.973, 6.308], [12.695, 5.969, 7.738], [12.692, 9.974, 7.739], [15.511, 6.0, 7.71], [15.524, 9.949, 7.72], [14.082, 7.996, 9.26], [14.124, 3.977, 9.062], [5.641, 7.965, 9.163], [5.638, 3.978, 9.115], [15.518, 9.98, 10.605], [15.518, 5.953, 10.55], [7.073, 9.992, 10.65], [7.085, 5.918, 10.724], [5.618, 3.978, 11.923], [2.865, 4.028, 11.904], [5.677, -0.02, 11.899], [2.637, 4.233, 16.157], [-5.365, -4.79, 14.186], [-4.766, -5.499, 17.522], [-6.714, -2.669, 16.636], [-3.309, -2.58, 16.001], [9.87, 6.024, 10.575], [1.407, 5.981, 10.592], [1.438, 2.049, 10.642], [0.036, -0.002, 11.836], [-2.797, 0.019, 11.919], [-1.103, 1.647, 14.789], [-0.943, 2.0, 16.82], [-8.323, -5.799, 16.168], [-2.874, 0.417, 14.31], [-1.144, 3.334, 13.498], [-6.451, -0.259, 13.836], [0.541, 0.286, 14.122], [1.22, 5.16, 17.363], [2.212, 4.894, 14.068]], "held_atoms": [0, 1, 2, 3, 4, 5, 6, 7, 8, 9, 10, 11, 12, 13, 14, 15, 16, 17, 18, 19, 20, 21, 22, 23], "kicked_atoms": [37, 59, 61], "direction_of_the_kick": [0, 0, 1], "moves_of_over_0.2_Å_by_the_end_of_the_trial_at_2.769_eV": {"Al 37": [-1.77, 0.28, 4.72], "Al 54": [0.2, 0.08, 0.01], "Al 55": [0.17, 0.11, 0.23], "Al 57": [0.05, -0.28, 0.32], "Cl 58": [0.58, 1.58, 7.32], "Cl 59": [-2.36, 0.05, 2.5], "Cl 60": [-0.02, -0.52, 0.36], "Cl 61": [-4.52, 0.69, 4.76], "Al 64": [0.17, 0.08, 0.12], "Al 67": [0.37, -0.84, 0.35], "Cl 68": [0.12, -1.75, 0.3], "Cl 69": [-0.46, -0.31, 0.13], "Cl 70": [0.29, -0.62, -0.03], "Cl 71": [0.39, -0.57, 0.86], "Cl 72": [0.24, 0.26, 0.03], "Cl 73": [0.36, -0.54, -0.1], "Cl 74": [-0.35, -0.39, -0.27], "Cl 75": [0.74, 0.02, 0.16]}}, "run_times": ["r²SCAN relaxation in VASP (76 atoms): 1,384 s on 32 vCPUs (AMD EPYC).", "single point in VASP (r²SCAN), 12 runs (68 to 76 atoms): 325 to 692 s each on 32 vCPUs (AMD EPYC, Intel Xeon).", "single points of a free atom or molecule in VASP, in several spin states (r²SCAN), 8 runs (3 to 8 atoms): 49 to 155 s each on 16 vCPUs (AMD EPYC, Intel Xeon).", "a leg of a r²SCAN trajectory in VASP, 13 runs (76 atoms): 519 to 9,235 s each on 32 vCPUs (AMD EPYC, Intel Xeon).", "single points in VASP (r²SCAN, r²SCAN+rVV10, PBEsol, RPBE), 2 runs (73 to 76 atoms): 253 to 403 s each on 32 vCPUs (AMD EPYC, Intel Xeon).", "single points of a free atom or molecule in VASP, in several spin states (r²SCAN, r²SCAN+rVV10, PBEsol, RPBE) (3 atoms): 101 s on 16 vCPUs (Intel Xeon).", "r²SCAN single point in VASP, with Bader's charges by critic2 (76 atoms): 216 s on 32 vCPUs (AMD EPYC)."]}